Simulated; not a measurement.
{"formula": "Mg4In2Sn3", "space_group": "P-1", "property": "optical response and colour of a metal", "method": {"name": "r²SCAN", "program": "dft", "known_error": "In our tests on 21 metals, its reflectance near 633 nm missed the measured one by 4 percentage points in the median, but by 19 to 28 in copper, TiN and AuAl₂, and in an earlier test by 38 in VN."}, "notes": ["The spectrum is that of independent particles, without local fields or spin–orbit coupling. The free electrons' damping isn't calculated, but taken as 0.1 eV. The transitions between bands are smeared by 0.1 eV, and their lifetimes, which would smooth peaks and dips, are left out.", "A reflectance is a flat surface's at normal incidence, and the colour is that of its mirror reflection in daylight. They and ε are means over polarisations. The film is free-standing and has that mean ε, and the sunlight is AM1.5G. The sphere is far smaller than the wavelength, and a value for a range is a mean over photon energy.", "The lowest plasmon is taken as the first energy at which ε₁ rises through zero with an ε₂ under 2, or under 5 if that zero is sharp. The strongest peak of energy loss can lie far higher. Over 8 eV ε₁ often grazes zero, so the plasmon can be many eV wide, and another zero could have counted. Its energy hasn't been tested against measurement.", "The remaining notes are on the crystal's structure and ground state.", "The crystal's structure is within 0.1 Å of space group C2/m.", "r²SCAN puts grey tin, the reference for Sn, about 0.1 eV per atom too far below white tin, the metal (against the real difference in Mehl et al., arXiv:2010.07168). So a metal's formation energy can be about 0.1 eV too high for each Sn atom, as our fit to measured intermetallics also finds, with a wide scatter. That changes its energy above the hull only where elemental Sn is a competing phase."], "structure": {"cell": {"a": 4.456, "b": 5.433, "c": 9.963, "alpha": 77.19, "beta": 89.87, "gamma": 65.85}, "sites": [["Mg", "2i", 0.0066, 0.986, 0.3338], ["Mg", "2i", 0.3359, 0.3277, 0.1108], ["In", "2i", 0.3348, 0.3318, 0.787], ["Sn", "1a", 0, 0, 0], ["Sn", "2i", 0.3323, 0.3347, 0.4301]], "relaxed_in": "r²SCAN", "starting_structure": "a calculated one from the Alexandria database"}, "values": {"unscreened_plasma_energy_of_free_electrons_eV": 6.64, "least_unscreened_plasma_energy_over_polarisations_eV": 6.18, "polarisation_of_plasmon_and_onset": "in the direction in which the crystal conducts best", "lowest_plasmon_eV": 12.32, "interband_onset_eV": null, "reflectance_percent": {"450 nm": 82, "550 nm": 82, "633 nm": 82, "650 nm": 82}, "permittivity_at_633_nm": {"ε1": -32, "ε2": 25}, "interband_ε2": {"0.5 eV": 176, "0.75 eV": 111, "1 eV": 74, "1.25 eV": 50, "1.5 eV": 39, "2 eV": 23, "3 eV": 8.7, "5 eV": 1.7}, "plasmonic_quality_−ε1/ε2_at_633_nm": 1.3, "colour_CIELAB": {"L*": 93, "a*": 0, "b*": 0, "C*": 0}, "sunlight_absorbed_by_an_opaque_piece_percent": 17, "daylight_through_a_10_nm_film_percent": 13, "width_of_hyperbolic_range_eV": 0.0, "absorption_of_a_small_sphere_in_water_um2_per_um3": {"400 to 700 nm": 6.2, "700 to 1350 nm": 1.7}, "mean_interband_ε2_from_800_to_2500_nm": 82}, "ground_state": {"method": "r²SCAN", "program": "dft", "energy_above_hull_meV_per_atom": 115, "magnetic_order": "none"}, "notes_on_the_results": {"notes": ["The free electrons' plasma energy is 6.64 eV (7.0 at 50° from c, 6.7 along a and 6.2 at 40° from c). The plasmon is given for light polarised in the direction in which the crystal conducts best. With the transitions between bands, the lowest plasmon lies at 12.32 eV, where that polarisation's ε₁ rises through zero and ε₂, with the free electrons' part, is 0.11.", "For light polarised in the direction in which the crystal conducts best, the ε₂ of the transitions between bands is already over 1 at 0.3 eV, the lowest energy that is looked at, so no onset is given. A clear window, in which it stays under 1 just above the plasmon, is looked for only where the plasmon lies under 5 eV.", "At 633 nm, by axis, ε is −41 + 19i at 42° from c, −29 + 28i along a and −27 + 28i at 36° from b. Depending on the polarisation, the reflectance runs from 78 to 88%, a contrast of 10 points.", "The absorption of a small sphere of it in water has no strong, clear peak between 0.5 and 5 eV, but rises to 80 μm² per μm³ by 5 eV. The sphere's plasmon needs ε₁ near −3.5 and a small ε₂."]}, "run_times": {"this_property": ["r²SCAN single point with independent-particle optics (9 atoms, 308 k-points, 116 bands, k·p interpolation between the k-points): 62 s on 16 vCPUs (AMD EPYC)."]}}